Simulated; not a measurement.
{"formula": "ZrAgZnSn", "space_group": "Pmmm", "property": "optical response and colour of a metal", "method": {"name": "r²SCAN", "program": "dft", "known_error": "In our tests on 21 metals, its reflectance near 633 nm missed the measured one by 4 percentage points in the median, but by 19 to 28 in copper, TiN and AuAl₂, and in an earlier test by 38 in VN."}, "notes": ["The spectrum is that of independent particles, without local fields or spin–orbit coupling. The free electrons' damping isn't calculated, but taken as 0.1 eV. The transitions between bands are smeared by 0.1 eV, and their lifetimes, which would smooth peaks and dips, are left out.", "A reflectance is a flat surface's at normal incidence, and the colour is that of its mirror reflection in daylight. They and ε are means over polarisations. The film is free-standing and has that mean ε, and the sunlight is AM1.5G. The sphere is far smaller than the wavelength, and a value for a range is a mean over photon energy. The dip is the lowest clear local minimum from 390 to 750 nm, and its place is only rough.", "r²SCAN puts the filled d bands of Ag too high, so any transitions from them begin too low, in a true metal by some tenths of an eV.", "The lowest plasmon is taken as the first energy at which ε₁ rises through zero with an ε₂ under 2, or under 5 if that zero is sharp. The strongest peak of energy loss can lie far higher. Over 8 eV ε₁ often grazes zero, so the plasmon can be many eV wide, and another zero could have counted. Its energy hasn't been tested against measurement."], "values": {"unscreened_plasma_energy_of_free_electrons_eV": 4.8, "least_unscreened_plasma_energy_over_polarisations_eV": 4.12, "polarisation_of_plasmon_and_onset": "along a", "lowest_plasmon_eV": 13.57, "interband_onset_eV": null, "reflectance_percent": {"450 nm": 50, "550 nm": 52, "633 nm": 49, "650 nm": 48}, "permittivity_at_633_nm": {"ε1": 8.6, "ε2": 19}, "dip_in_reflectance": {"wavelength_nm": 670, "reflectance_percent": 47}, "interband_ε2": {"0.5 eV": 18, "0.75 eV": 19, "1 eV": 19, "1.25 eV": 17, "1.5 eV": 18, "2 eV": 19, "3 eV": 14, "5 eV": 10}, "colour_CIELAB": {"L*": 77, "a*": -3, "b*": 2, "C*": 4}, "sunlight_absorbed_by_an_opaque_piece_percent": 47, "daylight_through_a_10_nm_film_percent": 21, "width_of_hyperbolic_range_eV": 0.0, "absorption_of_a_small_sphere_in_water_um2_per_um3": {"400 to 700 nm": 14, "700 to 1350 nm": 6.3}, "mean_interband_ε2_from_800_to_2500_nm": 18}, "structure": {"cell": {"a": 4.115, "b": 4.227, "c": 4.387}, "sites": [["Zr", "1a", 0, 0, 0], ["Ag", "1g", 0, 0.5, 0.5], ["Zn", "1d", 0.5, 0, 0.5], ["Sn", "1f", 0.5, 0.5, 0]], "relaxed_in": "r²SCAN", "starting_structure": "a calculated one from the Alexandria database"}, "ground_state": {"method": "r²SCAN", "program": "dft", "energy_above_hull_meV_per_atom": 40, "magnetic_order": "none"}, "notes_on_the_results": {"notes": ["The free electrons' plasma energy is 4.80 eV (5.3 along a, 4.9 along b and 4.1 along c). The plasmon is given for light polarised along a, where the crystal conducts best. That polarisation's ε₁ first rises through zero at 1.78 eV, but with an ε₂ of 15 that is too damped to count as a plasmon. The lowest zero that is sharp, or has little loss, is the plasmon at 13.57 eV.", "Up to 8 eV, the mean ε₂ of the transitions between bands has a local peak of 22 at 2.3 eV. For light polarised along a, the ε₂ of the transitions between bands is already over 1 at 0.3 eV, the lowest energy that is looked at, so no onset is given. A clear window, in which it stays under 1 just above the plasmon, is looked for only where the plasmon lies under 5 eV.", "At 633 nm, depending on the polarisation, it reflects 47% along a, 50% along b and 48% along c, a contrast of 3 points.", "The absorption of a small sphere of it in water has no strong, clear peak between 0.5 and 5 eV, but rises to 52 μm² per μm³ by 5 eV. The sphere's plasmon needs ε₁ near −3.5 and a small ε₂.", "From 2.47 eV to 4.44 eV, ε₁ is negative for one polarisation and positive for another, and that is the widest of several such stretches. But to count as hyperbolic it has to be larger in size than ε₂ in both, and no such range is 0.05 eV wide. Within that stretch it comes nearest at 3.64 eV, where ε is 3.4 + 13i along a, 1.9 + 13i along b and −2.4 + 13i along c."]}, "run_times": {"this_property": ["r²SCAN single point with independent-particle optics (4 atoms, 784 k-points, 392-point k-mesh for the optics, 58 bands, k·p interpolation between the k-points): 41 s on 4 vCPUs (AMD EPYC)."]}}